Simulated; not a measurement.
{"formula": "CeYBr5", "space_group": "P2_1/m", "property": "magnetic ground state among collinear orders", "method": {"name": "r²SCAN+rVV10", "program": "dft", "known_error": "On compounds of Ce, Yb and the actinides in our tests, it told rightly whether a magnet has a net moment or is an antiferromagnet in 29 of 41, and gave moments to 30 of 43 that have no magnetic order. Its competing phases and elements may have used any of our builds. Put on one zero, their energies agreed within 0.13 meV per atom in nine of ten, but about one magnetic run in fifty ended in another state."}, "notes": ["The moments are spins alone, and a site's is that within a sphere whose radius is about 0.4 of its atom's shortest bond.", "r²SCAN leaves the 4f electron of trivalent Ce at the Fermi level, which can make an insulator a metal. A partly filled 4f shell has several states in r²SCAN, and a calculation can end in one that is up to 0.1 eV per atom above the lowest.", "Beside the open 4f shell of trivalent Ce, Eu or Yb, the gap in r²SCAN+rVV10 usually opens at the 4f levels, and was 4 to 8 times too narrow in our tests on five oxides.", "The moment on Ce is the spin alone, without the orbital moment, which opposes the spin and is usually larger."], "caution": "Some of these results are doubtful; see the notes after them.", "values": {"magnetic_order": "ferromagnetic", "kind_of_order_is_decided_in_this_method": false, "net_moment_μB_per_formula_unit": 2.0, "magnetisation_T": 0.11, "site_moments_μB": {"Ce": 1.3, "Y": 0.17}, "list_of_orders_from_another_structure_or_filling": [{"order": "spins opposed in all of the Ce–Ce pairs at 4.10 Å and half at 4.92 Å (no moment on Y)", "energy_meV_per_magnetic_atom": -0.4}, {"order": "parallel spins", "energy_meV_per_magnetic_atom": 0}, {"order": "spins opposed in all of the Y–Y pairs at 4.76 Å, none of the Ce–Ce pairs at 4.10 Å, none at 4.92 Å and none of the Ce–Y pairs at 5.88 Å", "energy_meV_per_magnetic_atom": 0.1}]}, "structure": {"cell": {"a": 7.733, "b": 4.109, "c": 13.222, "beta": 88.99}, "sites": [["Ce", "2e", 0.0684, 0.25, 0.164], ["Y", "2e", 0.5789, 0.25, 0.655], ["Br", "2e", 0.1624, 0.25, 0.9314], ["Br", "2e", 0.3137, 0.25, 0.4883], ["Br", "2e", 0.6584, 0.25, 0.2809], ["Br", "2e", 0.644, 0.25, 0.8694], ["Br", "2e", 0.9505, 0.25, 0.6676]], "relaxed_in": "r²SCAN+rVV10", "starting_structure": "a calculated one from the Alexandria database"}, "ground_state": {"method": "r²SCAN+rVV10", "program": "dft", "energy_above_hull_meV_per_atom": 0}, "notes_on_the_results": {"notes": ["By their coarse meshes of k-points, the list's energies can be several meV off.", "The runs in the list of orders had another structure, spin state or filling of the orbitals than the ground state, so their energies don't measure the coupling of its spins.", "The lowest orders that were compared lie within 1 meV per magnetic atom of each other, so in this method the crystal would order only below about 10 K, if at all, unless other pairs of spins couple more strongly.", "The crystal's strongest bonds, judged by their lengths, formed layers before its relaxation, and now form a three-dimensional network.", "The magnetic order is undecided, since the lowest states are too close to rank with confidence. One of them has opposed spins and no net moment, and the values are for another.", "This is the lowest state found from 25 collinear starts. The list's distances and energies, per Ce, are from rougher runs with fewer k-points, on the structure to which parallel spins first relaxed. With the two compared states relaxed and with the full k-points, the best other state (spins opposed in all of the Y–Y pairs at 4.76 Å, none of Ce–Ce at 4.10 Å, all at 4.92 Å and none of Ce–Y at 5.88 Å) lies 0.6 meV per Ce higher. The list leaves out further states, from +0.2 up. In the list, the states at 0 and +0.1 are metals.", "Parallel spins gain 45 meV per Ce by a distortion that changes the crystal's symmetry, to which an opposed order led, and the comparison allows for that. Much of that gain may come from another filling of the f orbitals, and not from the atoms' moves.", "A distortion to a lower symmetry shifts atoms by up to 0.02 Å, which is averaged out in the structure that is given. Before that averaging, Ce has 8 Br at 3.00 to 3.50 Å."]}}